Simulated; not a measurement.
{"formula": "In3GaO6", "space_group": "Ia-3", "property": "point defect", "of": {"defect": "Sn on In's site"}, "method": {"name": "r²SCAN supercell at one k-point, searched from several starting structures in PBEsol, corrected for its size, and set against HSE06's band edges", "program": "VASP 6.6.1, with our DFT code for the band edges and the permittivity, and pydefect 0.10.1 for the correction", "known_error": "Twenty donors' levels were 0.15 eV from measured ones on average, but the seven deeper than 0.1 eV were 0.4 off and the worst 1.4; formation energies were 0.5 eV off for Schottky and Frenkel pairs, nearly all in halides, and a like calculation of neutral oxygen vacancies was 0.8 eV off."}, "notes": ["Charges from +1 to −1 were calculated, in a supercell of 80 atoms whose images lie 9.9 Å apart. There, at one mean-value k-point, away from Γ, VASP relaxed eight defect structures with PBEsol, and then, with r²SCAN, the best at each charge that the defect held. A relaxation stops, often at its first step in the second functional, once it is predicted to gain under 4 meV more in the first or 8 meV in the second, and that gain is counted. One that runs out of steps may have up to 50 meV left. The size correction (after Kumagai and Oba) uses a static permittivity of 11.2.", "O₂ is taken as no richer than at 1000 K and 1 bar, and all else is at 0 K.", "A DX centre isn't ruled out, since the search has missed that deep state of charge −1 in other such donors. Only the nearest neighbours are listed, so longer bonds may be left out. HSE06 often makes so wide a gap too narrow, by a few tenths of an eV or, in the widest, by over 2 eV, so levels may lie further from one edge or both than is given, and one just inside the true gap may be missed. The edges' error also passes into the formation energies of charged states, and of those with a shallow or localised carrier.", "The remaining notes are on the crystal's structure and ground state.", "The gap of an oxide of Zn, Cd, In or tetravalent Sn in r²SCAN is often half the real one."], "caution": "Some of these results are doubtful; see the notes after them.", "structure": {"cell": {"a": 9.935}, "sites": [["In", "24d", 0.2864, 0, 0.25], ["Ga", "8a", 0, 0, 0], ["O", "48e", 0.0868, 0.1331, 0.6291]], "relaxed_in": "r²SCAN", "starting_structure": "an ordered model of a disordered alloy, made by putting other elements into a structure from the Materials Project or the Crystallography Open Database and relaxing it with the learned potential PET-OMat"}, "values": {"host_band_gap_eV": 2.75, "stable_charges": [1, 0], "further_charges_may_be_stable": true, "transition_levels": [{"charges": "+1/0", "above_valence_band_eV": 2.72, "below_conduction_band_eV": 0.02, "kind": "shallow donor"}], "formation_energy_with_fermi_level_at_valence_band_top_eV": {"+1": -2.97, "0": -0.25}, "formation_energy_with_fermi_level_in_mid_gap_eV": -1.6, "growth_for_these_energies": {"favours_the_defect": "most", "chemical_potentials_from_elements_at_0_K_eV": {"Sn": 0.0, "In": -0.42}, "in_equilibrium_with": ["the phases into which the crystal would decompose, in its place", "elemental Sn", "solid InGaO₃ from the Materials Project", "solid SnO₂ from the Materials Project"]}}, "ground_state": {"method": "r²SCAN", "program": "our DFT code", "energy_above_hull_meV_per_atom": 39, "magnetic_order": "none"}, "notes_on_the_results": {"notes": ["Its formation energy is below zero at every Fermi level, so either the crystal takes up this defect in bulk, or a competing phase that would limit it isn't listed.", "Aligned by the mean electrostatic potential, HSE06's valence-band top lies 0.74 eV below r²SCAN's, and its conduction-band bottom 0.23 eV above r²SCAN's, whose gap is 1.78 eV with the supercell's settings. Unless it is said below, a deep level stays put while those edges move, so its depth changes by that edge's shift.", "The level (+1/0) is shallow: no deeper state of its electron was found by a search that began in PBEsol, and a hydrogen-like model with a calculated band mass of 0.22 free-electron masses binds it by roughly 0.023 eV.", "At a charge of +1, it has 6 O at 2.06 to 2.12 Å, where In had 6 O at 2.13 to 2.22 Å.", "These energies put the crystal 39 meV per atom above its competing phases of other formulas, so it is taken as level with them, which narrows the chemical potentials' range or fixes them.", "The remaining notes are on the crystal's structure and ground state.", "Another structure of this formula, one from Alexandria in space group R-3, lies 19 meV per atom below the crystal."]}, "run_times": {"this_property": ["Our DFT code, r²SCAN single point (40 atoms, 3×3×3 k-mesh): 15 s on 4 vCPUs (Intel Xeon Platinum 8259CL).", "Our DFT code, HSE06 single point with band energies (40 atoms, 3×3×3 k-mesh, bands at 2 k-points): 2.5 min on 16 vCPUs (AMD EPYC).", "Our DFT code, r²SCAN single point with band energies (40 atoms, 32 k-points, bands at 4 k-points): 28 s on 4 vCPUs (AMD EPYC).", "Our DFT code, r²SCAN DFPT Γ-point phonons, permittivity and Born charges with their ground state (40 atoms, 32 k-points, 32-point k-mesh for the density and further k-points of its own for the field's response): 2.5 min on 16 vCPUs (AMD EPYC).", "pydefect, finite-size charge corrections, 7 runs: 2 to 3 s each on 4 vCPUs (AMD EPYC), summing to 16 s.", "Its runs, timed or not, include those on the perfect crystal, and any on an element, but not those behind its hull of competing phases."]}}